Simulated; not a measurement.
{"formula": "DyAs", "space_group": "Fm-3m", "property": "relaxed structure and formation energy", "method": {"name": "r²SCAN", "program": "our DFT code", "known_error": "On compounds of trivalent lanthanides with 4f in the core in our tests, it missed measured volumes by 1.5% and five formation enthalpies by 0.1 eV per atom on average. Its competing phases and elements may have used any of our builds. Put on one zero, their energies agreed within 0.13 meV per atom in nine of ten, but about one magnetic run in fifty ended in another state."}, "notes": ["A learned potential took the relaxation's first steps, and DFT finished it. No distortion of lower symmetry was looked for, except any that an order of spins or orbitals brings, so the crystal may be unstable against one.", "The hull is built from a list of measured and predicted phases of these elements, in the same method. Most of those were relaxed by a learned potential and then loosely by DFT, which in a few left the potential's cell as it was.", "The states at the Fermi level are averaged over about 0.1 eV.", "Our list of phases has no other structure of this formula, so none was compared.", "Dy is calculated as trivalent, with its 4f electrons held in the core, so their moment and levels are left out. Its PAW file is pslibrary's, regenerated with an added f projector that was set by agreement with VASP."], "structure": {"cell": {"a": 5.803}, "sites": [["Dy", "4a", 0, 0, 0], ["As", "4b", 0.5, 0.5, 0.5]], "relaxed_in": "r²SCAN", "before_relaxation": {"source": "a measured one from the Crystallography Open Database", "space_group": "Fm-3m", "cell": {"a": 5.78}, "sites": [["Dy", "4a", 0, 0, 0], ["As", "4b", 0.5, 0.5, 0.5]]}}, "values": {"formation_energy_eV_per_atom": -1.811, "energy_above_hull_meV_per_atom": 0, "band_gap_eV": 0.0, "states_at_fermi_level_per_eV_per_atom": 0.08, "unenhanced_sommerfeld_coefficient_mJ_per_K2_per_mol_of_atoms": 0.19, "density_g_per_cm3": 8.07, "volume_Å3_per_atom": 24.43, "magnetic_order_without_4f_moments": "none", "dimensions_of_bonding": 3, "is_polar": false, "nearest_neighbours_Å": {"Dy–As": 2.9}, "neighbours": {"Dy": "6 As at 2.90 Å [DyAs₆ octahedron]", "As": "6 Dy at 2.90 Å"}, "lowest_mixture_of_other_formulas": [{"formula": "Dy6As5", "space_group": "C2/m", "share_of_atoms": 0.786, "formation_energy_eV_per_atom": -1.619, "structure_is_from": "Alexandria"}, {"formula": "DyAs2", "space_group": "P2_1/c", "share_of_atoms": 0.214, "formation_energy_eV_per_atom": -1.134, "structure_is_by_analogy": true}], "energy_above_that_mixture_meV_per_atom": -295}, "measured": ["Measured at an unlisted temperature: a = 5.780 Å (Wyckoff, Crystal Structures, volume 1, 1963; COD 9008623). The relaxed volume is 1.2% larger.", "The measured magnetic order is antiferromagnetic, at 0.4 K, from the magnetoresistance, on a film (Mao et al., arXiv:cond-mat/9909332, 1999). The calculation holds the 4f electrons of Dy in the core, and so leaves out their moments.", "The measured Néel temperature is about 8 K, from the resistivity's dependence on temperature, on a film (Mao et al., arXiv:cond-mat/9909332, 1999). The calculation holds the 4f electrons of Dy in the core, and so leaves out their moments.", "A real order can be non-collinear, or repeat over a longer distance than any of the few arrangements that are calculated.", "Measured: formation enthalpy -78.1 kcal/mol (NaCl structure).", "Measured: volume 24.14 Å³/atom (diffraction)."], "notes_on_the_results": {"notes": ["Through its 6 As, Dy shares edges with 12 Dy, and corners with 6 Dy (Dy–As–Dy 180°).", "The formation energy is relative to hcp Dy (with weak ferromagnetic 5d moments in r²SCAN; another order or stacking of that metal may lie slightly lower) and black As (not its usual form).", "The relaxed crystal is itself among the listed phases, one from the Materials Project, and the Materials Project or the COD lists a sample in its space group.", "Formation energies here have false steps from one lanthanide to the next. The energy above the hull mostly cancels these steps. These calculations overstate the lanthanides' contraction.", "No lower state came from starting with parallel spins.", "Its electrons could fill whole bands, but these overlap the next by at least 0.72 eV.", "In r²SCAN the crystal came out without moments, but a metal with much Dy can have a lower state with weak 5d moments, as the element has. Its formation energy, and any height above the hull, would then be slightly too high."]}, "run_times": {"relaxation_and_ground_state": ["Our DFT code, r²SCAN single point, 4 runs (2 atoms): from 4 s (10×10×10 k-mesh, light settings) to 6 s (10×10×10 k-mesh, spin-polarised, light settings) on 4 vCPUs, summing to 20 s.", "Our DFT code, r²SCAN relaxation, 2 runs (2 atoms): 8 s (12×12×12 k-mesh, 7 steps) and 10 s (16×16×16 k-mesh, 5 steps) on 4 vCPUs (AMD EPYC).", "Our DFT code, r²SCAN single point with band energies (2 atoms, 1,024 k-points, bands at 145 k-points): 6 s on 4 vCPUs (AMD EPYC).", "Together these used 2.9 vCPU-minutes."]}}